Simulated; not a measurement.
{"formula": "La2Rh4P3", "space_group": "I-4m2", "property": "electric field gradients and quadrupole couplings", "method": {"name": "r²SCAN", "program": "dft", "known_error": "In our tests on 74 crystals, 83 quadrupole couplings of various elements lay typically 10% from the measured ones, and within 25% four times in five, though small ones can be far off."}, "notes": ["The gradients are for atoms at rest. Vzz is the tensor's principal value of largest size. A coupling is the size of eQVzz/h, for the isotope's tabulated quadrupole moment Q (Stone, IAEA, INDC(NDS)-0833, 2021). A site's number counts its element's sites in the structure's order."], "values": {"sites": {"La": {"Vzz_1e21_V_per_m2": 4.46, "asymmetry": 0.54, "Vzz_axis": "at right angles to c", "isotope": "139La", "quadrupole_coupling_size_MHz": 22.2, "highest_NQR_line_MHz": 4.61}, "Rh1": {"Vzz_1e21_V_per_m2": 9.56, "asymmetry": 0.32}, "Rh2": {"Vzz_1e21_V_per_m2": -1.57, "asymmetry": 0.33}, "P1": {"Vzz_1e21_V_per_m2": 1.57, "asymmetry": 0.0}, "P2": {"Vzz_1e21_V_per_m2": -0.7, "asymmetry": 0.26}}}, "structure": {"cell": {"a": 4.108, "c": 19.118}, "sites": [["La", "4e", 0, 0, 0.1282], ["Rh", "4e", 0, 0, 0.3038], ["Rh", "4f", 0, 0.5, 0.5007], ["P", "2c", 0, 0.5, 0.25], ["P", "4e", 0, 0, 0.4262]], "relaxed_in": "r²SCAN", "starting_structure": "a calculated one, made by putting other elements into a structure from the Materials Project or the Crystallography Open Database and relaxing it with the learned potential PET-OMat"}, "ground_state": {"method": "r²SCAN", "program": "dft", "energy_above_hull_meV_per_atom": 9, "magnetic_order": "none"}, "notes_on_the_results": {"notes": ["At Rh1, Rh2, P1 and P2, a coarser mesh of k-points may change the gradient by up to a quarter, or by 0.04 × 10²¹ V/m² where it is small."]}, "run_times": {"this_property": ["r²SCAN single point with electric field gradients (9 atoms, 2,352 k-points): 19 s on 16 vCPUs (AMD EPYC).", "r²SCAN single point with electric field gradients (9 atoms, 1,152 k-points): 29 s on 4 vCPUs (AMD EPYC).", "Together these used 7.0 vCPU-minutes."]}}